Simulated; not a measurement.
{"formula": "YRh3Cu2", "space_group": "P6/mmm", "property": "Bader charges", "method": {"name": "r²SCAN, with Bader's analysis of the density", "program": "our DFT code", "known_error": "In our tests on over 100 crystals, our DFT code's and VASP's mean charges of an element differed by 0.01 e in the median, and by about 0.3 e at most, in perchlorates, where our DFT code's match a calculation with all the electrons."}, "notes": ["A Bader charge is not an oxidation state: in a salt it's usually smaller, and in an alloy it also counts how the atoms share the space.", "Our own script averages the atoms' charges, and gives any maximum of the density on a bond between two like atoms of a non-metal or metalloid to those atoms.", "Electrons between the atoms, as in an electride, count as an atom's unless the density has a maximum there."], "caution": "The crystal's structure or ground state is in some doubt; see the notes after the results.", "values": {"mean_charges_e": {"Y": 1.86, "Rh": -0.57, "Cu": -0.08}, "mean_basin_volumes_Å3": {"Y": 15.1, "Rh": 18.2, "Cu": 12.6}}, "structure": {"cell": {"a": 5.215, "c": 4.032}, "sites": [["Y", "1a", 0, 0, 0], ["Rh", "3g", 0.5, 0, 0.5], ["Cu", "2c", "1/3", "2/3", 0]], "relaxed_in": "r²SCAN", "starting_structure": "a calculated one from the Alexandria database"}, "ground_state": {"method": "r²SCAN", "program": "our DFT code", "energy_above_hull_meV_per_atom": 81, "magnetic_order": "antiferromagnetic", "kind_of_order_is_decided_in_this_method": false}, "notes_on_the_results": {"notes": ["The remaining notes are on the crystal's structure and ground state.", "The magnetic order is undecided, since the lowest states are too close to rank with confidence. DFT often gives a metal weak moments that the real one lacks, so this one's may not be real."]}, "run_times": {"this_property": ["Our DFT code, r²SCAN single point with Bader charges (12 atoms, 600 k-points, spin-polarised): 25 s on 16 vCPUs (Intel Xeon)."]}}